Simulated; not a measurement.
{"formula": "K2Th2PuTe6", "space_group": "C2/m", "property": "orbital make-up of the electronic states", "method": {"name": "r²SCAN+rVV10, with Löwdin's projections of the states", "program": "our DFT code", "known_error": "In our tests on 61 crystals, our DFT code and VASP agreed within 0.05 eV on a centre and 1 point on a share nine times in ten, but another choice of orbitals often changes a share by 10 to 60% of itself, and typically moves a centre by 0.1 eV, or by 0.3 for an early metal's d and 0.7 for a metal's p."}, "notes": ["Our DFT code projects the states on free atoms' orbitals, made orthogonal by Löwdin's method, and our own script averages over energy, so counts and shares are approximate.", "A shell's centre is the mean energy of the middle 80% of its filled states, over all its element's atoms, and its marks are the means around their 10% and 90% points. Its count includes its share of the bonds, so a formally empty shell has one too.", "Energies are from the Fermi level, and states are counted down to −12 eV, or −17 for K 3p, Th 6d, Pu 6d, Te 5s and Te 5p. A shell may have gaps between its marks, so its centre is a mean and needn't be a level. Weight in a distant band can pull a mark far out, and the centre too.", "In reality the 5f states of Pu are much changed by spin–orbit coupling and by correlation, which are left out, so their figures are only a rough guide.", "Densities of states are of both spins, and are converged to about 5%, except beside narrow peaks and in dips. Those at the Fermi level are averaged over about 0.1 eV, so beside a steep edge they take in its tail.", "The empty d shell of K isn't projected on, though those of Ca, Sr and Ba are. So the other atoms' figures take in part of that weight, and can read up to about a fifth higher than they would beside one of those three.", "The rest of the states lies in shells that aren't named, such as most elements' outer s, or in no orbital, as between the atoms. Most metals' empty p shells aren't projected on, so their neighbours' counts and shares take in part of that weight.", "The d shells of Th and Pu are wide enough to take in part of the neighbours' states, so their weight in the filled states and at the Fermi level can be too high.", "The f shell of Th is empty in the free atom, so its count is mixed in from other states, and its weight in the filled states and at the Fermi level depends much on the projection.", "These states are calculated without spin–orbit coupling, which would split Te 5p, Th 5f and Th 6d.", "The remaining notes are on the crystal's structure and ground state.", "A partly filled 5f shell has several states in r²SCAN, and a calculation can end in one that is up to 0.1 eV per atom above the lowest, with another gap and another ranking of the magnetic orders. In our tests, r²SCAN's volumes for metals with moments on plutonium ran from 6% too small to 10% too large.", "The ground state's moments on plutonium are the spins alone, without the orbital moments that spin–orbit coupling brings. The real moments on plutonium, and their order, may be quite different, and in many such metals they vanish.", "DFT can miss strong correlation in the 5f bands of plutonium, so the real states at the Fermi level may be quite different.", "r²SCAN+rVV10 can give a metal moments that are too large, or that the real one lacks, and can choose the wrong order."], "caution": "The crystal's structure or ground state is in some doubt; see the notes after the results.", "values": {"filled_shells": {"K 3p": {"electrons_per_atom": 6.0, "centre_eV": -15.29, "lower_mark_eV": -15.3, "upper_mark_eV": -15.3}, "Th 6d": {"electrons_per_atom": 2.4, "centre_eV": null, "lower_mark_eV": null, "upper_mark_eV": -2.2}, "Th 5f": {"electrons_per_atom": 0.6, "centre_eV": -2.62, "lower_mark_eV": -4.8, "upper_mark_eV": -1.5}, "Pu 6d": {"electrons_per_atom": 1.8, "centre_eV": null, "lower_mark_eV": null, "upper_mark_eV": -2.6}, "Pu 5f": {"electrons_per_atom": 5.7, "centre_eV": -0.59, "lower_mark_eV": -1.3, "upper_mark_eV": -0.1}, "Te 5s": {"electrons_per_atom": 1.7, "centre_eV": -11.59, "lower_mark_eV": -11.9, "upper_mark_eV": -10.9}, "Te 5p": {"electrons_per_atom": 4.6, "centre_eV": -3.2, "lower_mark_eV": -4.3, "upper_mark_eV": -2.3}}, "states_at_the_fermi_level_per_eV_per_atom": 0.48, "mean_states_per_eV_per_atom_in_ranges_from_the_fermi_level": {"−1.5 to 0 eV": 0.36, "−0.3 to 0 eV": 0.88, "0 to 0.3 eV": 0.39, "0 to 1.5 eV": 1.8}, "shares_at_the_fermi_level_percent": {"Pu 5f": 70, "Th 6d": 14, "Pu 6d": 5, "Th 5f": 4, "Te 5p": 4, "the rest": 3}, "states_at_the_fermi_level_per_eV_per_atom_of_its_element": {"Th 6d": 0.38, "Th 5f": 0.1, "Pu 6d": 0.25, "Pu 5f": 3.7, "Te 5s": 0.002, "Te 5p": 0.034}}, "structure": {"cell": {"a": 7.85, "b": 13.609, "c": 8.572, "beta": 107.51}, "sites": [["K", "4g", 0, 0.1643, 0], ["Th", "4h", 0, 0.3327, 0.5], ["Pu", "2c", 0, 0, 0.5], ["Te", "4i", 0.2705, 0, 0.2824], ["Te", "8j", 0.2424, 0.1684, 0.718]], "relaxed_in": "r²SCAN+rVV10", "starting_structure": "a calculated one from the Alexandria database"}, "ground_state": {"method": "r²SCAN+rVV10", "program": "our DFT code", "energy_above_hull_meV_per_atom": 44, "magnetic_order": "ferromagnetic", "kind_of_order_is_decided_in_this_method": false}, "notes_on_the_results": {"notes": ["Part of Th 6d lies far down, among the s bands, which pull its lower mark down to −10.1 eV, and can pull its centre too, which comes out at −4.07 eV, so neither is given as a value.", "Part of Pu 6d lies far down, among the s bands, which pull its lower mark down to −11.6 eV, and can pull its centre too, which comes out at −4.66 eV, so neither is given as a value.", "Within 1.5 eV of the Fermi level the density of states, per eV and atom and averaged over about 0.1 eV, is highest (4.27) at +1.25 eV. Unaveraged, it is under 0.002, as in a gap or a very light band, from about −1.96 to −1.01 eV.", "The remaining notes are on the crystal's structure and ground state.", "The magnetic order is undecided, since the lowest states are too close to rank with confidence."]}, "run_times": {"this_property": ["Our DFT code, r²SCAN+rVV10 single point with density of states (11 atoms, 180 k-points, 800-point k-mesh for the density of states, spin-polarised): 2.9 min on 16 vCPUs (AMD EPYC)."]}}